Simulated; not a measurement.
{"formula": "AgInSe2", "space_group": "I-42d", "property": "relaxed structure and ground state", "method": {"name": "PBEsol", "program": "VASP 6.6.1", "in_general": "The crystal is relaxed with density functional theory in VASP, a plane-wave PAW code, using PBEsol, a GGA functional, with spin. DFT starts from a learned potential's guess (PET-MAD or PET-OMat) where that lies near the starting structure, and from the starting structure too where the guess goes far. A few collinear magnetic orders are tried wherever a moment survives, and the relaxation keeps the starting symmetry unless such an order lowers it. All this is at 0 K, for perfectly ordered crystals, without zero-point energy, spin–orbit coupling, a Hubbard U or long-range dispersion forces. VASP gives the energies, forces and stresses, and our own optimiser moves the atoms and the cell, with the stress corrected for the finite cutoff."}, "values": {"volume_Å3_per_atom": 27.28, "density_g_per_cm3": 5.79, "formation_energy_eV_per_atom": -0.371, "band_gap_eV": 0.0, "magnetic_order": "none"}, "structure": {"cell": {"a": 6.068, "c": 11.854}, "sites": [["Ag", "4a", 0, 0, 0], ["In", "4b", 0, 0, 0.5], ["Se", "8d", 0.2497, 0.25, 0.125]], "relaxed_in": "PBEsol", "starting_structure": "a measured one from the Crystallography Open Database", "before_relaxation": {"space_group": "I-42d", "cell": {"a": 6.104, "c": 11.712}, "sites": [["Ag", "4a", 0, 0, 0], ["In", "4b", 0, 0, 0.5], ["Se", "8d", 0.2585, 0.25, 0.125]]}}, "measured": ["Measured at an unlisted temperature: a = 6.104 Å and c = 11.712 Å (Japanese Journal of Applied Physics 19, 85, 1980; COD 1509409). The relaxed volume is the same. In the measured cell, the relaxed fractional coordinates put every atom within 0.06 Å of its measured place."], "notes_on_the_results": {"notes": ["Relaxed AgInSe₂: space group I-42d, 8 atoms in the primitive cell, 27.28 Å³ per atom, 5.79 g/cm³", "Neighbours: Ag has 4 Se at 2.61 Å [AgSe₄ tetrahedron]. In has 4 Se at 2.61 Å [InSe₄ tetrahedron]. Se has 2 Ag at 2.61 Å and 2 In at 2.61 Å.", "Formation energy: −0.371 eV per atom, from fcc Ag (space group Fm-3m), tetragonal In (space group I4/mmm) and trigonal Se (space group P3_121).", "Magnetism: no moments survive from a start with parallel spins.", "Band gap (PBEsol): none, or under 0.05 eV, as the valence and conduction bands touch or nearly do. They are at most 0.01 eV apart, and the search goes no further. The density of states at the Fermi level, averaged over about 0.1 eV, is under 0.02 per eV per atom."]}, "run_times": {"this_calculation": ["VASP, PBEsol single point, 3 runs (8 atoms): from 25 s (3×3×3 k-mesh, spin-polarised, light settings) to 47 s (5×5×5 k-mesh) on 16 vCPUs, summing to 2.0 min.", "The learned potential PET-OMat, finite-difference Hessian to precondition DFT's relaxation (8 atoms): 9 s on 4 vCPUs (AMD EPYC).", "VASP, PBEsol relaxation (8 atoms, 75 k-points, 3 steps): 72 s on 16 vCPUs (AMD EPYC).", "VASP, PBEsol single point with band energies (8 atoms, 5×5×5 k-mesh, bands at 294 k-points): 4.1 min on 16 vCPUs (AMD EPYC).", "Together these used 1.9 vCPU-hours."]}}